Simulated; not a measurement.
{"formula": "Zr2Ni", "space_group": "I4/mcm", "property": "relaxed structure and ground state", "method": {"name": "revPBE+D3", "program": "dft", "in_general": "The crystal is relaxed with density functional theory in a plane-wave PAW code, using revPBE+D3, with spin. That is revPBE, a GGA functional, with the D3(BJ) correction for dispersion forces. DFT starts from a learned potential's guess (PET-MAD or PET-OMat) where that lies near the starting structure, and from the starting structure too where the guess goes far. A few collinear magnetic orders are tried wherever a moment survives, and the relaxation keeps the starting symmetry unless such an order lowers it. All this is at 0 K, for perfectly ordered crystals, without zero-point energy, spin–orbit coupling or a Hubbard U."}, "values": {"volume_Å3_per_atom": 17.44, "density_g_per_cm3": 7.65, "formation_energy_eV_per_atom": -0.349, "band_gap_eV": 0.0, "magnetic_order": "none"}, "structure": {"cell": {"a": 6.402, "c": 5.108}, "sites": [["Zr", "8h", 0.1616, 0.6616, 0], ["Ni", "4a", 0, 0, 0.25]], "relaxed_in": "revPBE+D3", "starting_structure": "a measured one from the Crystallography Open Database", "before_relaxation": {"space_group": "I4/mcm", "cell": {"a": 6.487, "c": 5.266}, "sites": [["Zr", "8h", 0.1641, 0.6641, 0], ["Ni", "4a", 0, 0, 0.25]]}}, "measured": ["Measured at an unlisted temperature: a = 6.487 Å and c = 5.266 Å (Zeitschrift für Physikalische Chemie (Frankfurt Am Main) 163, 219, 1989; COD 1539772). The relaxed volume is 5.5% smaller. In the measured cell, the relaxed fractional coordinates put every atom within 0.03 Å of its measured place."], "notes_on_the_results": {"notes": ["Relaxed Zr₂Ni: space group I4/mcm, 6 atoms in the primitive cell, 17.44 Å³ per atom, 7.65 g/cm³", "Neighbours: Zr has 4 Ni at 2.72 Å and 11 Zr at 2.93 to 3.39 Å. Ni has 2 Ni at 2.55 Å and 8 Zr at 2.72 Å.", "Formation energy: −0.349 eV per atom, from hcp Zr (space group P6_3/mmc) and ferromagnetic fcc Ni (space group Fm-3m).", "Magnetism: no moments. No lower state came from starting with parallel or opposed spins.", "Band gap (revPBE+D3): none, so it is a metal. The density of states at the Fermi level, averaged over about 0.1 eV, is 1.05 per eV per atom."]}, "run_times": {"this_calculation": ["revPBE+D3 single point, 17 runs: from 3 s (6 atoms, 7×7×7 k-mesh, light settings) to 73 s (12 atoms, 160 k-points, spin-polarised, light settings) on 4 vCPUs, summing to 9.7 min.", "revPBE+D3 relaxation, 2 runs (6 atoms, 6 steps): 32 s (7×7×7 k-mesh) and 47 s (864 k-points) on 4 vCPUs (Intel Xeon).", "revPBE+D3 single point with band energies (6 atoms, 8×8×8 k-mesh, bands at 216 k-points): 13 s on 4 vCPUs (Intel Xeon).", "s-dftd3, D3 dispersion energies at several volumes (6 atoms): 1 s on 4 vCPUs (Intel Xeon).", "Together these used 45 vCPU-minutes."]}}